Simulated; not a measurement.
{"series": "Ions by the loss of Cl from M(CF3)Cl3, in the gas", "what_changes": "the central atom, M", "about": "These values are gathered from the members' own records, and the series may have further members that aren't given here. A pair of members is compared in the methods that have both. The methods disagree on it if two put it in opposite orders, each by more than any stated margin, and it's otherwise too close to tell if one is within that margin. Signs are counted likewise. A percentage is null where the mean size is within the margin. Agreement between methods doesn't show that they're right.", "quantities": [{"quantity": "the threshold at 0 K of dissociative attachment, with the electron on what is lost, in eV", "methods_and_checks": ["A threshold is the least energy that an electron has to bring for the parts at rest, with no barrier or resonance calculated, and a negative one means that the step gives out energy. Single points in PySCF, in a triple-zeta basis with diffuse functions (quadruple zeta for CCSD(T)), on ωB97X-D3(BJ) structures, with a shared spin–orbit shift and, unless the value is vertical, zero-point energy. A member may never have been made. Each ion has the lowest form that any start reached. Other isomers weren't searched for, and may lie lower. Thresholds of attachment aren't checked against measurements."], "members": [{"member": "e⁻ + Hf(CF3)Cl3 → Hf(CF3)Cl2 + Cl⁻", "ωB97M-V": 1.82, "PBE0-D3(BJ)": 1.84, "r²SCAN-D4": 1.86, "B2GP-PLYP-D3(BJ)": 1.93}, {"member": "e⁻ + V(CF3)Cl3 → V(CF3)Cl2 + Cl⁻", "ωB97M-V": -0.45, "PBE0-D3(BJ)": -0.25, "r²SCAN-D4": 0.12, "B2GP-PLYP-D3(BJ)": 0.05}, {"member": "e⁻ + Si(CF3)Cl3 → Si(CF3)Cl2 + Cl⁻", "ωB97M-V": 1.22, "PBE0-D3(BJ)": 1.1, "r²SCAN-D4": 1.04, "B2GP-PLYP-D3(BJ)": 1.16, "CCSD(T)": 1.23}], "agreement": {"margin": 0.05, "all methods": {"on_each_member's_sign": {"agree": 2, "disagree": 1}, "on_each_pair's_order": {"agree": 3, "disagree": 0}}, "PBE0-D3(BJ) against ωB97M-V": {"on_each_member's_sign": {"agree": 3, "disagree": 0}, "on_each_pair's_order": {"agree": 3, "disagree": 0}, "mean_difference": 0.0333, "mean_absolute_difference_as_percent_of_the_mean_size": 9.7, "mean_absolute_difference_in_changes_between_members_as_percent_of_their_mean_size": 14.1}, "r²SCAN-D4 against ωB97M-V": {"on_each_member's_sign": {"agree": 2, "disagree": 1}, "on_each_pair's_order": {"agree": 3, "disagree": 0}, "mean_difference": 0.143, "mean_absolute_difference_as_percent_of_the_mean_size": 22.6, "mean_absolute_difference_in_changes_between_members_as_percent_of_their_mean_size": 33.0}, "B2GP-PLYP-D3(BJ) against ωB97M-V": {"on_each_member's_sign": {"agree": 2, "disagree": 0, "too_close_to_tell": 1}, "on_each_pair's_order": {"agree": 3, "disagree": 0}, "mean_difference": 0.183, "mean_absolute_difference_as_percent_of_the_mean_size": 19.2, "mean_absolute_difference_in_changes_between_members_as_percent_of_their_mean_size": 24.7}}}, {"quantity": "the threshold at 0 K of dissociative ionisation, in eV", "methods_and_checks": ["A threshold is the least energy that an electron has to bring for the parts at rest, with no barrier or resonance calculated, and a negative one means that the step gives out energy. Single points in PySCF, in a triple-zeta basis with diffuse functions (quadruple zeta for CCSD(T)), on ωB97X-D3(BJ) structures, with a shared spin–orbit shift and, unless the value is vertical, zero-point energy. A member may never have been made. Each ion has the lowest form that any start reached. Other isomers weren't searched for, and may lie lower. The check that follows covers only the members that are marked as within it. On 16 measured thresholds of dissociative ionisation (of halomethanes, three hydrides and three carbonyls), ωB97M-V is off by a mean of 0.25 eV (2.1%), which passes the limit of 3% that was set beforehand, as do its trends."], "members": [{"member": "e⁻ + Hf(CF3)Cl3 → Hf(CF3)Cl2⁺ (rearranged) + Cl + 2 e⁻", "note": "Hf(CF3)Cl2⁺ has 1 stretched or broken C–F bond (3.39 Å) and 1 new Hf–F contact at a bonding distance (1.87 Å). So this value isn't comparable with an intact ion's.", "ωB97M-V": 11.01, "PBE0-D3(BJ)": 11.12, "r²SCAN-D4": 11.11, "B2GP-PLYP-D3(BJ)": 11.0}, {"member": "e⁻ + V(CF3)Cl3 → V(CF3)Cl2⁺ (rearranged) + Cl + 2 e⁻", "note": "V(CF3)Cl2⁺ has 1 stretched or broken F–C bond (2.90 Å) and 1 new V–F contact at a bonding distance (1.67 Å). So this value isn't comparable with an intact ion's.", "ωB97M-V": 11.25, "PBE0-D3(BJ)": 11.32, "r²SCAN-D4": 11.21, "B2GP-PLYP-D3(BJ)": 11.23}, {"member": "e⁻ + Si(CF3)Cl3 → Si(CF3)Cl2⁺ + Cl + 2 e⁻", "ωB97M-V": 12.94, "PBE0-D3(BJ)": 12.89, "r²SCAN-D4": 12.92, "B2GP-PLYP-D3(BJ)": 12.89, "CCSD(T)": 12.99}], "agreement": {"margin": 0.05, "all methods": {"on_each_member's_sign": {"agree": 3, "disagree": 0}, "on_each_pair's_order": {"agree": 3, "disagree": 0}}, "PBE0-D3(BJ) against ωB97M-V": {"on_each_member's_sign": {"agree": 3, "disagree": 0}, "on_each_pair's_order": {"agree": 3, "disagree": 0}, "mean_difference": 0.0433, "mean_absolute_difference_as_percent_of_the_mean_size": 0.7, "mean_absolute_difference_in_changes_between_members_as_percent_of_their_mean_size": 8.3}, "r²SCAN-D4 against ωB97M-V": {"on_each_member's_sign": {"agree": 3, "disagree": 0}, "on_each_pair's_order": {"agree": 3, "disagree": 0}, "mean_difference": 0.0133, "mean_absolute_difference_as_percent_of_the_mean_size": 0.5, "mean_absolute_difference_in_changes_between_members_as_percent_of_their_mean_size": 7.3}, "B2GP-PLYP-D3(BJ) against ωB97M-V": {"on_each_member's_sign": {"agree": 3, "disagree": 0}, "on_each_pair's_order": {"agree": 3, "disagree": 0}, "mean_difference": -0.0267, "mean_absolute_difference_as_percent_of_the_mean_size": 0.2, "mean_absolute_difference_in_changes_between_members_as_percent_of_their_mean_size": 2.1}}}, {"quantity": "the threshold at 0 K of dissociative attachment, with the electron on what remains, in eV", "methods_and_checks": ["A threshold is the least energy that an electron has to bring for the parts at rest, with no barrier or resonance calculated, and a negative one means that the step gives out energy. Single points in PySCF, in a triple-zeta basis with diffuse functions (quadruple zeta for CCSD(T)), on ωB97X-D3(BJ) structures, with a shared spin–orbit shift and, unless the value is vertical, zero-point energy. A member may never have been made. Each ion has the lowest form that any start reached. Other isomers weren't searched for, and may lie lower. Thresholds of attachment aren't checked against measurements."], "members": [{"member": "e⁻ + Hf(CF3)Cl3 → Hf(CF3)Cl2⁻ + Cl", "note": "In ωB97M-V, Hf(CF3)Cl2⁻ is a mixture of spins (⟨S²⟩ is 0.27, against 0.00 for a pure singlet), and no energy is corrected for that.", "ωB97M-V": 3.77, "PBE0-D3(BJ)": 3.84, "r²SCAN-D4": 3.88, "B2GP-PLYP-D3(BJ)": 3.9}, {"member": "e⁻ + V(CF3)Cl3 → V(CF3)Cl2⁻ + Cl", "note": "ωB97M-V lies 0.34 eV outside the other functionals' range for this value, so the main value is unsure. In smaller compounds of transition metals where it did so, CCSD(T) usually lay towards the others.", "ωB97M-V": -0.11, "PBE0-D3(BJ)": 0.23, "r²SCAN-D4": 0.85, "B2GP-PLYP-D3(BJ)": 0.38}, {"member": "e⁻ + Si(CF3)Cl3 → Si(CF3)Cl2⁻ + Cl", "ωB97M-V": 1.65, "PBE0-D3(BJ)": 1.73, "r²SCAN-D4": 1.8, "B2GP-PLYP-D3(BJ)": 1.68, "CCSD(T)": 1.66}], "agreement": {"margin": 0.05, "all methods": {"on_each_member's_sign": {"agree": 2, "disagree": 1}, "on_each_pair's_order": {"agree": 3, "disagree": 0}}, "PBE0-D3(BJ) against ωB97M-V": {"on_each_member's_sign": {"agree": 2, "disagree": 1}, "on_each_pair's_order": {"agree": 3, "disagree": 0}, "mean_difference": 0.163, "mean_absolute_difference_as_percent_of_the_mean_size": 8.9, "mean_absolute_difference_in_changes_between_members_as_percent_of_their_mean_size": 7.0}, "r²SCAN-D4 against ωB97M-V": {"on_each_member's_sign": {"agree": 2, "disagree": 1}, "on_each_pair's_order": {"agree": 3, "disagree": 0}, "mean_difference": 0.407, "mean_absolute_difference_as_percent_of_the_mean_size": 22.1, "mean_absolute_difference_in_changes_between_members_as_percent_of_their_mean_size": 21.9}, "B2GP-PLYP-D3(BJ) against ωB97M-V": {"on_each_member's_sign": {"agree": 2, "disagree": 1}, "on_each_pair's_order": {"agree": 3, "disagree": 0}, "mean_difference": 0.217, "mean_absolute_difference_as_percent_of_the_mean_size": 11.8, "mean_absolute_difference_in_changes_between_members_as_percent_of_their_mean_size": 11.9}}}]}